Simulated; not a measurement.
{"formula": "Ag2MnPdCl6", "space_group": "R3", "property": "magnetic ground state among collinear orders", "method": {"name": "r²SCAN+U (U = 1.7 eV on Mn)", "program": "dft", "known_error": "On oxides and halides with a U in our tests, it told rightly whether a magnet has a net moment or is an antiferromagnet in 158 of 184, missed measured ordered moments by 0.3 μB on average, and gave an order to 10 of 11 that really have none. Its competing phases and elements may have used any of our builds. Put on one zero, their energies agreed within 0.13 meV per atom in nine of ten, but about one magnetic run in fifty ended in another state."}, "notes": ["The moments are spins alone, and a site's is that within a sphere whose radius is about 0.4 of its atom's shortest bond.", "A label such as Cl1 counts that element's sites, in the structure's order."], "caution": "Some of these results are doubtful; see the notes after them.", "structure": {"cell": {"a": 6.647, "c": 17.244}, "sites": [["Ag", "3a", 0, 0, 0], ["Ag", "3a", 0, 0, 0.5001], ["Mn", "3a", 0, 0, 0.7162], ["Pd", "3a", 0, 0, 0.2155], ["Cl", "9b", -0.0048, 0.6192, 0.462], ["Cl", "9b", 0.0488, 0.3401, 0.2956]], "relaxed_in": "r²SCAN+U (U = 1.7 eV on Mn)", "starting_structure": "a calculated one from the Alexandria database"}, "values": {"magnetic_order": "ferrimagnetic", "kind_of_order_is_decided_in_this_method": true, "net_moment_μB_per_formula_unit": 3.0, "magnetisation_T": 0.16, "site_moments_μB": {"Mn": 4.41, "Pd": -1.19, "Cl1": -0.07, "Cl2": -0.07}, "list_of_orders": [{"order": "the ground state's order (spins opposed in all of the Mn–Pd pairs at 4.80 Å and all at 4.83 Å)", "energy_meV_per_magnetic_atom": -113}, {"order": "spins opposed in 2/3 of the Mn–Pd pairs at 4.80 Å and 2/3 at 4.83 Å", "energy_meV_per_magnetic_atom": -79}, {"order": "spins opposed in all of the Mn–Pd pairs at 4.80 Å and none at 4.83 Å", "energy_meV_per_magnetic_atom": -65}, {"order": "spins opposed in 2/3 of the Mn–Pd pairs at 4.80 Å and 1/3 at 4.83 Å", "energy_meV_per_magnetic_atom": -62}, {"order": "parallel spins", "energy_meV_per_magnetic_atom": 0}]}, "ground_state": {"method": "r²SCAN+U", "program": "dft", "energy_above_hull_meV_per_atom": 43}, "notes_on_the_results": {"notes": ["By their coarse meshes of k-points, the list's energies can be several meV off.", "Spins are opposed in all of the Mn–Pd pairs at 4.79 Å and in none of the Mn–Mn pairs at 6.65 Å. The pairs that Cl bridges at over 140° are Mn–Cl–Pd at 4.79 Å (143°), all opposed.", "This is the lowest state found from eight collinear starts. The list's distances and energies, per Mn or Pd atom, are from rougher runs with fewer k-points, on the structure relaxed from parallel spins. With the two compared states relaxed and with the full k-points, this state lies 125 meV per Mn or Pd atom below parallel spins. The list leaves out further states, from −62 up.", "The crystal has moments on Pd, which has no U, and in our tests on such compounds the gap in r²SCAN+U was typically a third of HSE06's."]}}